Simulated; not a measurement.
{"property": "hyperfine couplings of a paramagnetic defect, as ESR and ENDOR would see them", "host": "hexagonal La₂O₃", "formula": "La2O3", "defect": "Sb on a site of La", "symbol": "Sb_La", "charge": 1, "spin_S": "1/2", "method": "Every coupling is calculated by DFT, and not measured, in the plane-wave PAW program VASP 6.6.1 (a patched build), with the tensors as in Szász, Hornos, Marsman and Gali (Phys. Rev. B 88, 075202). Each is under its method's name: the screened hybrid HSE06; DD-PBE0, an unscreened hybrid with a share of 1/ε∞ = 0.225 of exact exchange (with ε∞ from r²SCAN in our DFT code); the meta-GGA r²SCAN; or the GGA PBEsol. With less exact exchange a trapped carrier tends to spread further. The cell has 120 sites, on r²SCAN's lattice from our DFT code, with the Γ point alone, a cutoff of 400 eV and the PAW files La_GW, O and Sb_d_GW. The starting structure and the spin came from an earlier search over sites, shapes and spins, in r²SCAN and HSE06 in our DFT code. HSE06 relaxed it at that spin, aiming at forces under 0.05 eV/Å. Each method was then made self-consistent at that one structure and spin, from HSE06's orbitals. The contact term includes VASP's perturbative term for the core's polarisation at O, which VASP finds with a GGA's potential in every method. It leaves out the frozen core's polarisation at La and Sb. No quadrupole coupling is given for La, as the field gradient there depends too much on the PAW file or on spin–orbit coupling. The calculation is scalar-relativistic, with no spin–orbit coupling, and so has no g shift and no orbital term. It has no vibrations either. Nuclear spins, moments and abundances are from EasySpin's table, after Stone (IAEA INDC(NDS)-0658 and 0650).", "lab_check": "For nuclei other than transition-metal guests' own, the method passed its check against 73 measured couplings of 45 centres: HSE06's median error in a coupling's size was 7%, with 65 within 30%. DD-PBE0's was 7%, r²SCAN's 10% and PBEsol's 19%. HSE06's median error in 16 measured quadrupole couplings' sizes was 8%, and 58 of 71 centres had the point group of their source's model. Signs weren't checked, and many of the measured values were read from abstracts or from others' tables. Another 8 measured centres have no finished calculation.", "known_error": "In tests in HSE06 on a few centres, the largest coupling of the atom with the most spin changed by up to 7% in a cell twice as large (5 centres, in SiC, AlN, Si₃N₄ and HfO₂), by up to 3% with a higher cutoff and finer grids (9 centres), and by under 1% when relaxed further (10). In the first two of those tests, weaker couplings changed by up to 11% and 6%. All of those were at the Γ point. For five more centres in smaller cells of InGaZnO₄, In₂O₃ and ZnO, three of them at a mean-value point, the higher cutoff and finer grids changed none by over 4%. In narrower gaps the spin reaches further, and the errors are larger: for Se⁺ in Si, in PBEsol, 512 sites on a mesh changed the nearest Si's coupling by about 20%, and a weaker one by over a factor of two. Each PAW file was tested on a few small radicals or free ions, against all-electron X2C in PySCF in the same functional, with the coupling's operator by our own code. Each isotope below has VASP's error in a for the worst test with s-like spin, and for the worst with pure p or d spin, whose a comes from polarisation alone, where there was such a test. Those errors are percentages of the all-electron HSE06 value, and a positive one lies on the side away from zero. With p or d spin, much of r²SCAN's and PBEsol's difference from HSE06 in a is this error in the core's treatment, so b and the atoms' spins compare the functionals more fairly. The field gradients weren't tested in that way. Quadrupole couplings of B, Zn, Ga, Ge and In may be somewhat off. Searching 47 defects again, with three times the random moves, found a state that was over 0.1 eV lower at 5 of their 154 stable charges (3%), all in oxides.", "definitions": "Couplings are for H = S·A·I, with the state's whole spin S, and include the sign of the isotope's magnetic moment. The isotropic part a is the contact term. The axial part b is half of the dipolar principal value of largest size, so an axial tensor has a + 2b along its axis and a − b across it. At g = 2, 28.0 MHz splits a line by 1 mT. Vzz is the electric field gradient's principal value of largest size, and η is |Vxx − Vyy|/|Vzz|. In the methods other than HSE06, b and Vzz are from the principal values whose axes lie nearest to HSE06's. An atom's spin is the net spin, in electrons, of all the space that is nearer to it than to any other atom, so a vacancy's is shared among its neighbours. The parts by angular momentum are those within its PAW sphere, which misses much of a diffuse orbital and can take in some of a neighbour's. Places are in Å from the defect's middle. They and the axes are in the Cartesian frame of the primitive cell below. A small v is a vacancy.", "notes": ["In the search this charge was never the lowest, at any Fermi level in the gap, so it would be seen only out of equilibrium, as after light or irradiation."], "structure_in_HSE06": {"in_words": "One Sb lies 0.38 Å from a 7-fold site of La, with 4 O at 1.99 Å.", "atoms_as_element_x_y_z_spin": ["Sb 0.00 0.00 0.00 0.37", "O 0.00 0.00 -1.99 -0.01", "O 0.00 -1.98 -0.19 0.16", "O 1.72 0.98 -0.20 0.16", "O -1.72 0.99 -0.20 0.16", "O 0.00 2.56 1.94 0.03", "O -2.25 -1.29 1.95 0.03", "O 2.25 -1.29 1.95 0.03", "La -1.99 1.14 -2.83 0.00", "La 1.99 1.14 -2.83 0.00", "La 0.00 -2.30 -2.84 0.00"]}, "spin_on_all_atoms_by_element": {"HSE06": {"La": 0.02, "O": 0.6, "Sb": 0.37}, "DD-PBE0": {"La": 0.02, "O": 0.61, "Sb": 0.37}, "r²SCAN": {"La": 0.03, "O": 0.61, "Sb": 0.36}, "PBEsol": {"La": 0.04, "O": 0.62, "Sb": 0.33}}, "isotopes": {"¹²¹Sb": {"I": "5/2", "γ/2π_MHz/T": 10.255, "Q_barn": -0.543, "natural_abundance_percent": 57.21, "tests_on_radicals": {"with s-like spin": {"all_electron_a_in_HSE06_MHz": 2781, "VASP's_error_percent": {"HSE06": 3, "r²SCAN": -2, "PBEsol": 7}}, "with pure p spin": {"all_electron_a_in_HSE06_MHz": -213, "VASP's_error_percent": {"HSE06": 0, "r²SCAN": 128, "PBEsol": -37}}, "VASP's_error_in_b_in_HSE06_percent": 0}}, "¹⁷O": {"I": "5/2", "γ/2π_MHz/T": -5.774, "Q_barn": -0.0256, "natural_abundance_percent": 0.038, "tests_on_radicals": {"with s-like spin": {"all_electron_a_in_HSE06_MHz": -275, "VASP's_error_percent": {"HSE06": 3, "r²SCAN": 15, "PBEsol": 6}}, "with pure p spin": {"all_electron_a_in_HSE06_MHz": -58.8, "VASP's_error_percent": {"HSE06": 5, "r²SCAN": 69, "PBEsol": 19}}, "VASP's_error_in_b_in_HSE06_percent": 2}}, "¹³⁹La": {"I": "7/2", "γ/2π_MHz/T": 6.061, "Q_barn": 0.2, "natural_abundance_percent": 99.91, "tests_on_radicals": {"with pure d spin": "none", "with s-like spin": {"all_electron_a_in_HSE06_MHz": 2920, "VASP's_error_percent": {"HSE06": -8, "r²SCAN": -11, "PBEsol": -17}}, "VASP's_error_in_b_in_HSE06_percent": -2}}}, "about_the_shells": "No symmetry was imposed on the runs. The approximate point group has those of the crystal's operations that keep the nearby atoms within 0.07 Å (0.2 Å in a flexible network, if its bonds match), and the main spins and their couplings within 15%, in HSE06 or on a mesh if one was run. Spins and tensors are averaged over it, since the supercell and its k-point often have less symmetry than the defect. Where they split like nuclei by more than that, the group found is too low. A shell is the nuclei of one element that lie about as far from the defect's middle and whose principal values match within about 5% of the largest, by symmetry or by chance. Its values are their mean, and its place, neighbours and axis are those of one of them. Only the defect's own atoms, those with the most spin and the most strongly coupled are given, and none that lies nearly as close to the defect's image in the next cell. The values are for one frozen structure, whose spin can be gathered on fewer atoms than ESR finds. A real centre that hops or tunnels between like distortions shows their average, and one on another of the host's sites may differ.", "approximate_point_group": "C3v", "shells": [{"nucleus": "¹²¹Sb", "count": 1, "role": "the defect's own and the one with the most spin in HSE06", "place_Å": "0.00 0.00 0.00", "neighbours": "4 O at 1.99 Å", "spin_on_each_atom": {"HSE06": 0.374, "DD-PBE0": 0.37, "r²SCAN": 0.364, "PBEsol": 0.332}, "spin_in_its_sphere_in_HSE06": {"s": 0.173, "p": 0.084, "d": 0.018, "f": 0.014}, "isotropic_a_MHz": {"HSE06": 7821, "DD-PBE0": 7796, "r²SCAN": 7740, "PBEsol": 7313}, "axial_b_MHz": {"HSE06": 198, "DD-PBE0": 193, "r²SCAN": 182, "PBEsol": 147}, "principal_values_in_HSE06_MHz": [8216, 7623, 7623], "axis_of_b_in_HSE06": "0.00 0.00 1.00", "quadrupole_coupling_eQVzz/h_MHz": {"HSE06": 124, "DD-PBE0": 121, "r²SCAN": 130, "PBEsol": 100}, "η_in_HSE06": 0.0}, {"nucleus": "¹⁷O", "count": 3, "place_Å": "0.00 -1.98 -0.19", "from_the_nearest_atom_with_the_most_spin_Å": 1.99, "neighbours": "1 Sb at 1.99 Å and 3 La at 2.53 to 2.66 Å", "spin_on_each_atom": {"HSE06": 0.161, "DD-PBE0": 0.161, "r²SCAN": 0.155, "PBEsol": 0.15}, "spin_in_its_sphere_in_HSE06": {"s": 0.008, "p": 0.135}, "isotropic_a_MHz": {"HSE06": -58.4, "DD-PBE0": -57.3, "r²SCAN": -62.5, "PBEsol": -48.3}, "core's_part_of_a_in_HSE06_MHz": 22.0, "axial_b_MHz": {"HSE06": -26.5, "DD-PBE0": -26.4, "r²SCAN": -25.1, "PBEsol": -22.9}, "principal_values_in_HSE06_MHz": [-111, -32.2, -31.6], "axis_of_b_in_HSE06": "0.00 0.89 0.45", "quadrupole_coupling_eQVzz/h_MHz": {"HSE06": -5.79, "DD-PBE0": -5.75, "r²SCAN": -5.49, "PBEsol": -5.18}, "η_in_HSE06": 0.08}, {"nucleus": "¹⁷O", "count": 3, "place_Å": "0.00 2.56 1.94", "from_the_nearest_atom_with_the_most_spin_Å": 3.21, "neighbours": "5 La at 2.44 to 2.82 Å", "spin_on_each_atom": {"HSE06": 0.029, "DD-PBE0": 0.03, "r²SCAN": 0.034, "PBEsol": 0.038}, "spin_in_its_sphere_in_HSE06": {"s": 0.001, "p": 0.02}, "isotropic_a_MHz": {"HSE06": -7.73, "DD-PBE0": -7.6, "r²SCAN": -9.73, "PBEsol": -6.33}, "core's_part_of_a_in_HSE06_MHz": 3.23, "axial_b_MHz": {"HSE06": -3.94, "DD-PBE0": -4.05, "r²SCAN": -4.85, "PBEsol": -5.0}, "principal_values_in_HSE06_MHz": [-15.6, -3.85, -3.72], "axis_of_b_in_HSE06": "0.00 0.93 0.37", "quadrupole_coupling_eQVzz/h_MHz": {"HSE06": 0.92, "DD-PBE0": 0.9, "r²SCAN": 0.77, "PBEsol": 0.75}, "η_in_HSE06": 0.04}, {"nucleus": "¹³⁹La", "count": 3, "place_Å": "0.00 4.51 3.39", "from_the_nearest_atom_with_the_most_spin_Å": 5.65, "neighbours": "7 O at 2.40 to 2.75 Å", "spin_on_each_atom": {"HSE06": 0.001, "DD-PBE0": 0.001, "r²SCAN": 0.002, "PBEsol": 0.003}, "isotropic_a_MHz": {"HSE06": 9.46, "DD-PBE0": 9.85, "r²SCAN": 13.0, "PBEsol": 13.7}, "axial_b_MHz": {"HSE06": 1.44, "DD-PBE0": 1.51, "r²SCAN": 1.93, "PBEsol": 2.43}, "principal_values_in_HSE06_MHz": [12.3, 8.05, 7.98], "axis_of_b_in_HSE06": "0.00 0.76 0.65"}, {"nucleus": "¹³⁹La", "count": 3, "place_Å": "0.00 -2.30 -2.84", "from_the_nearest_atom_with_the_most_spin_Å": 3.65, "neighbours": "7 O at 2.34 to 2.66 Å", "spin_on_each_atom": {"HSE06": 0.002, "DD-PBE0": 0.002, "r²SCAN": 0.002, "PBEsol": 0.003}, "isotropic_a_MHz": {"HSE06": 7.78, "DD-PBE0": 8.12, "r²SCAN": 8.77, "PBEsol": 10.7}, "axial_b_MHz": {"HSE06": 0.88, "DD-PBE0": 0.89, "r²SCAN": 0.91, "PBEsol": 0.89}, "principal_values_in_HSE06_MHz": [9.54, 7.11, 6.7], "axis_of_b_in_HSE06": "0.00 0.12 0.99"}, {"nucleus": "¹³⁹La", "count": 3, "place_Å": "-3.93 -2.28 -2.73", "from_the_nearest_atom_with_the_most_spin_Å": 5.3, "neighbours": "7 O at 2.38 to 2.78 Å", "spin_on_each_atom": {"HSE06": 0.0, "DD-PBE0": 0.0, "r²SCAN": 0.0, "PBEsol": 0.001}, "isotropic_a_MHz": {"HSE06": 6.49, "DD-PBE0": 6.77, "r²SCAN": 7.88, "PBEsol": 10.8}, "axial_b_MHz": {"HSE06": 0.2, "DD-PBE0": 0.21, "r²SCAN": 0.26, "PBEsol": 0.35}, "principal_values_in_HSE06_MHz": [6.9, 6.31, 6.26], "axis_of_b_in_HSE06": "0.68 0.39 0.62"}, {"nucleus": "¹⁷O", "count": 1, "place_Å": "0.00 0.00 -1.99", "from_the_nearest_atom_with_the_most_spin_Å": 1.99, "neighbours": "1 Sb at 1.99 Å and 3 La at 2.44 to 2.45 Å", "spin_on_each_atom": {"HSE06": -0.007, "DD-PBE0": -0.007, "r²SCAN": -0.006, "PBEsol": 0.0}, "spin_in_its_sphere_in_HSE06": {"s": -0.001, "p": -0.006}, "isotropic_a_MHz": {"HSE06": 5.18, "DD-PBE0": 4.85, "r²SCAN": 4.99, "PBEsol": 2.35}, "core's_part_of_a_in_HSE06_MHz": -0.98, "axial_b_MHz": {"HSE06": 0.24, "DD-PBE0": 0.15, "r²SCAN": 0.14, "PBEsol": -0.62}, "principal_values_in_HSE06_MHz": [5.66, 4.93, 4.93], "axis_of_b_in_HSE06": "0.00 0.00 1.00", "quadrupole_coupling_eQVzz/h_MHz": {"HSE06": -4.16, "DD-PBE0": -4.14, "r²SCAN": -3.99, "PBEsol": -3.86}, "η_in_HSE06": 0.0}, {"nucleus": "¹⁷O", "count": 1, "place_Å": "0.00 -0.02 3.99", "from_the_nearest_atom_with_the_most_spin_Å": 3.99, "neighbours": "4 La at 2.35 to 2.48 Å", "spin_on_each_atom": {"HSE06": 0.012, "DD-PBE0": 0.012, "r²SCAN": 0.012, "PBEsol": 0.011}, "spin_in_its_sphere_in_HSE06": {"p": 0.006}, "isotropic_a_MHz": {"HSE06": -1.73, "DD-PBE0": -1.68, "r²SCAN": -2.16, "PBEsol": -1.28}, "core's_part_of_a_in_HSE06_MHz": 0.9, "axial_b_MHz": {"HSE06": -1.2, "DD-PBE0": -1.2, "r²SCAN": -1.39, "PBEsol": -1.07}, "principal_values_in_HSE06_MHz": [-4.12, -0.53, -0.53], "axis_of_b_in_HSE06": "0.00 0.00 1.00", "quadrupole_coupling_eQVzz/h_MHz": {"HSE06": -0.58, "DD-PBE0": -0.58, "r²SCAN": -0.52, "PBEsol": -0.57}, "η_in_HSE06": 0.0}], "agreement_between_methods": {"about": "Each is against HSE06. The overlap is 1 − Σ|s − s′|/Σ(|s| + |s′|) over all atoms, and is 1 where their spins are the same. The counts and the mean are over the shells above that have a principal value of 5 MHz or more in HSE06, and the mean is of the changes' sizes, in the principal value whose axis lies nearest to that of HSE06's largest. DD-PBE0 has nearly HSE06's share of exact exchange in this host, so their agreement is little test.", "DD-PBE0": {"overlap_of_the_atoms'_spins": 0.99, "shells_with_the_same_sign_of_a": "7 of 7", "same_strongest_shell": true, "mean_change_in_the_largest_principal_value_percent": 3}, "r²SCAN": {"overlap_of_the_atoms'_spins": 0.97, "shells_with_the_same_sign_of_a": "7 of 7", "same_strongest_shell": true, "mean_change_in_the_largest_principal_value_percent": 15}, "PBEsol": {"overlap_of_the_atoms'_spins": 0.93, "shells_with_the_same_sign_of_a": "7 of 7", "same_strongest_shell": true, "mean_change_in_the_largest_principal_value_percent": 36}}, "host_crystal": {"space_group": "P-3m1", "primitive_cell_Å": ["3.9352 0.0000 0.0000", "-1.9676 3.4080 0.0000", "0.0000 0.0000 6.1270"], "supercell_matrix": [[2, 4, 0], [2, -2, 0], [-1, -2, -2]], "nearest_image_Å": 13.6}, "run_times": ["a rough start in PBEsol or PBEsol+U, an HSE06 relaxation, and the couplings in HSE06 and then in the three other methods, in VASP (120 atoms): 16,752 s on 16 vCPUs (AMD EPYC)."]}